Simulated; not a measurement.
{"formula": "Rb3Y2ScO6", "space_group": "C2/m", "property": "refractive index and optical absorption", "method": {"name": "r²SCAN by independent particles, moved to HSE06's gap, without excitons, local fields, phonons or spin–orbit coupling", "program": "dft", "known_error": "In our tests on 54 crystals with direct gaps over 1.2 eV, it missed the refractive index measured below the gap by 3% on average, while Abbe numbers were about a quarter too high, and absorption near the edge was often only half the measured."}, "notes": ["Coordinates of k are in the reciprocal axes of the conventional cell.", "The remaining notes are on the crystal's structure and ground state.", "The gap in r²SCAN is typically 20 to 30% too narrow, by our tests."], "structure": {"cell": {"a": 5.896, "b": 10.212, "c": 6.768, "beta": 106.86}, "sites": [["Rb", "2a", 0, 0, 0], ["Rb", "4g", 0, 0.3346, 0], ["Y", "4h", 0, 0.1667, 0.5], ["Sc", "2d", 0, 0.5, 0.5], ["O", "4i", 0.2387, 0, 0.6731], ["O", "8j", 0.217, 0.3406, 0.6729]], "relaxed_in": "r²SCAN", "starting_structure": "a calculated one from the Alexandria database"}, "values": {"refractive_index_at_long_wavelengths": 1.84, "electronic_permittivity": 3.4, "refractive_index_at_589_nm": 1.87, "refractive_index_at_589_nm_by_polarisation": {"perpendicular to the ab plane": 1.83, "along a": 1.89, "along b": 1.89}, "birefringence_at_long_wavelengths": 0.062, "birefringence_at_589_nm": 0.066, "abbe_number": 41, "onset_of_direct_absorption_at_1_per_μm_eV": 5.29, "onset_above_band_gap_eV": 0.24, "onset_of_direct_absorption_at_10_per_μm_eV": 5.68, "direct_absorption_at_589_nm_per_μm": 0, "efficiency_of_an_ideal_solar_cell_0.5_μm_thick_by_direct_absorption_percent": 0.0}, "ground_state": {"method": "r²SCAN", "program": "dft", "energy_above_hull_meV_per_atom": 13, "magnetic_order": "none"}, "notes_on_the_results": {"notes": ["Every transition is moved up by 1.04 eV, which makes the least direct gap 5.14 eV, as in HSE06. The band gap in HSE06 is 5.05 eV, and without phonons nothing is absorbed between the two.", "The transition across r²SCAN's least direct gap, at a point near k = (0.5, 0.41, −0.5), is forbidden or nearly so: its Kane energy 2|p|²/m is under 0.01 eV. The first transition at that point whose mean Kane energy is 1 eV or more lies 2.65 eV higher.", "The polarisations' onsets lie close together: their spread, from where one reaches 1 per μm to where all do, is 0.05 eV.", "Up to 12 eV, the mean ε₂, smoothed by 0.1 eV, has peaks of 2.9 at 6.9 eV and 4.8 at 9.7 eV.", "The onsets share the error of HSE06's gap. In our tests on crystals other than halides to which it gave 4 to 6 eV, HSE06 missed 14 measured band gaps by 0.4 eV on average, nearly always too narrow, and 28 edges of absorption by as much, either way."]}, "run_times": {"this_property": ["HSE06 single point with band energies (12 atoms, 30 k-points, bands at 8 k-points): 18 s on 16 vCPUs (Intel Xeon).", "r²SCAN single point with independent-particle optics (12 atoms, 100 k-points, 104 bands, k·p interpolation between the k-points): 1.8 min on 4 vCPUs (Intel Xeon).", "r²SCAN single point with independent-particle optics (12 atoms, 100 k-points, 1 k-point for the optics, 38 empty bands): 31 s on 4 vCPUs (Intel Xeon).", "Together these used 14 vCPU-minutes."]}}